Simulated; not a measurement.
{"material": "amorphous SiO₂/largely crystalline HfO₂ with an oxide layer of 75% P and 25% Zr", "family": "dipole layers between amorphous silica and largely crystalline hafnia", "design": {"dopant": "Zr", "codopant": "P", "share": 75}, "added_cations_1e14_per_cm2": {"P": 5.44, "Zr": 1.81}, "method": "Learned potentials made this structure. NEP89 quenched the two films, and PET-MAD relaxed them, and then, with every mass set to 25 u, melted the middle of the stack at 5000 K, held it at 3200 K for 4.5 ps, cooled it to 1400 K in 9 ps and then to 100 K, and relaxed it. r²SCAN at 500 eV (PAW, Γ point, dipole correction) then relaxed it for up to 12 steps, towards 0.12 eV/Å. Atoms tagged 0 stayed where the potentials put them, and those tagged 2 moved as one body. The undoped stacks' and crystalline oxides' values were calculated beforehand in the DFT code, with the same PAW files. A threshold shift is the vacuum step of a blank, which is the same stack with a layer of HfO₂, less this stack's. In trials with P alone, no chain of bonds joined the silica to the hafnia in 3 of 16 cells. The shift of such a cell is that of two separate faces with the oxide between them, and not of a bonded gate stack.", "check_against_measurements": "This method missed its check: for six elements, differences between mean shifts were 0.32 V off, where 0.25 was allowed and predicting no change gives 0.44. That supports a large change's direction, and not its size. The other quantities are unchecked. No measured shift was compared for P. No measured shift was compared for Zr.", "limits": "There is no silicon channel, gate metal or fixed charge, and the layer was put at the interface by hand. The potentials have no explicit long-range electrostatics. PET-MAD's energies favour large dipoles more than r²SCAN's do, so it probably exaggerates differences between layers. The slab's free faces can set its gap. The melt's height is fixed by an assumed volume for each oxide, which the added thickness mostly repeats.", "note": "This is one small glass. Its step scatters from glass to glass by 0.6 to 1.2 V, depending on the layer, so only the mean of many is a prediction. A state's shares are as the DFT code divides it among the atoms, and another division would give other shares.", "zero_of_the_shifts": "The blank only adds HfO₂ to HfO₂, which should shift nothing, yet its vacuum step lies 0.26 ± 0.05 V from that of the stack with no layer, for an unknown cause. So the zero of these shifts is unsure by about that much, and those from the blank were mostly more negative than the measured ones.", "threshold_shift_of_all_cells_V": {"mean": -0.471, "standard_error": 0.108, "cells": 128, "mean_from_the_stack_with_no_layer": -0.206}, "r2SCAN": {"vacuum_step_hafnia_less_silica_eV": -0.972, "slab_gap_eV": 4.373, "highest_filled_state_shares": {"O": 0.94, "Si": 0.0, "Hf": 0.06, "Zr": 0.0, "P": 0.0}, "lowest_empty_state_shares": {"O": 0.38, "Si": 0.0, "Hf": 0.53, "Zr": 0.09, "P": 0.01}, "threshold_shift_V": 0.224, "largest_force_left_eV_per_angstrom": 0.1, "dopants": {"P": {"effective_coordination_number": 3.92, "oxygen_bond_angstrom": 1.538, "share_of_its_oxygens_on_Si": 0.05, "share_of_its_oxygens_on_Hf": 0.59}, "Zr": {"effective_coordination_number": 4.5, "oxygen_bond_angstrom": 2.02, "share_of_its_oxygens_on_Si": 0.11, "share_of_its_oxygens_on_Hf": 0.22}}, "Si_O_Si_bridges": 47, "oxygens_on_one_Si": 2, "O_O_bonds": 0}, "structure_from_the_learned_potentials": {"cell_angstrom": [10.5, 10.5, 30.0], "elements": "O Si Si O Si Si O O O O O O O O Si Si O Si O O Si O Si O O O O O O O O O Si Si Si Si O Si O O O O O O O O O Si Si Si O O Si O Si Si Si O O Si O Si O O O O O O O O Si O O O O Hf O Hf Hf O O Hf O O Hf O O O O O O O O O Hf O O O O Hf Hf O Hf Hf Hf O O Hf O Hf O O Hf Hf Hf O Hf O Hf Hf O Hf O O O O O O O O O O O O Hf O O Hf O O Hf Hf O O O O Zr O O P P O P O O P O O O O O O O O O P P Zr O O O", "tags": "001111010100100111101010100001111000001110011111100001000101111000001001212112212111211222221112121212211222212222211212111111122121111222211212111111111111111111111111111", "positions_angstrom": [[3.792, 8.636, 7.686], [7.759, 6.128, 5.953], [9.786, 1.049, 9.402], [5.123, 9.766, 12.171], [10.495, 8.703, 8.922], [1.334, 8.626, 11.732], [2.529, 9.743, 5.757], [4.086, 5.379, 9.934], [0.84, 8.974, 7.56], [9.642, 7.342, 8.997], [9.82, 1.981, 8.088], [0.315, 0.647, 6.068], [1.004, 8.652, 10.16], [5.934, 2.507, 5.662], [5.158, 8.145, 8.427], [5.829, 0.689, 11.845], [8.037, 3.437, 11.866], [3.207, 1.098, 9.12], [4.711, 1.813, 12.147], [5.305, 6.587, 8.045], [0.782, 1.124, 11.974], [7.894, 6.068, 7.564], [4.67, 5.284, 11.475], [7.062, 10.428, 5.617], [6.485, 3.134, 9.678], [6.581, 5.103, 5.505], [7.075, 1.338, 7.815], [5.059, 8.904, 5.38], [7.426, 7.683, 5.544], [4.997, 8.312, 10.017], [2.941, 8.358, 11.792], [6.148, 0.616, 10.261], [7.365, 4.18, 10.583], [0.003, 4.905, 6.092], [1.467, 10.311, 6.842], [2.9, 5.617, 5.886], [6.392, 8.9, 7.685], [5.436, 4.038, 5.97], [3.723, 4.116, 12.075], [8.536, 8.422, 14.382], [8.591, 1.487, 10.375], [0.161, 3.307, 5.939], [8.515, 2.015, 5.766], [4.619, 6.415, 12.746], [0.463, 7.52, 12.495], [0.615, 1.21, 10.344], [3.07, 2.428, 10.073], [8.454, 1.882, 11.942], [6.094, 1.674, 9.037], [7.073, 1.446, 6.196], [10.377, 5.223, 7.691], [4.625, 1.343, 8.394], [3.629, 8.592, 6.05], [8.546, 4.973, 9.772], [6.535, 8.962, 6.046], [9.963, 1.967, 6.468], [4.356, 5.309, 8.31], [2.033, 2.053, 12.427], [9.2, 5.596, 5.371], [3.368, 2.59, 11.672], [3.332, 10.359, 10.177], [4.094, 9.196, 11.036], [9.526, 9.996, 9.044], [1.372, 5.433, 5.418], [4.016, 4.548, 5.299], [2.956, 5.472, 7.511], [5.168, 4.098, 7.585], [2.117, 0.875, 7.915], [9.885, 1.63, 12.656], [3.246, 7.139, 5.478], [9.157, 5.873, 8.544], [7.236, 1.007, 12.606], [4.304, 7.418, 24.701], [2.439, 7.386, 17.312], [0.807, 10.232, 24.656], [5.927, 0.06, 20.517], [4.322, 4.242, 20.931], [0.806, 3.613, 23.166], [4.307, 8.864, 23.179], [2.402, 9.314, 19.11], [6.058, 5.028, 22.685], [2.423, 4.911, 20.527], [5.638, 6.783, 19.827], [4.874, 6.198, 17.437], [4.305, 3.612, 23.168], [10.301, 6.333, 18.748], [1.93, 4.439, 18.651], [6.058, 10.277, 22.695], [0.805, 4.978, 24.641], [7.804, 10.232, 24.656], [7.808, 4.979, 24.641], [2.556, 5.026, 22.685], [7.856, 3.763, 20.96], [9.096, 9.986, 16.547], [2.8, 0.354, 20.694], [7.803, 2.174, 24.697], [7.505, 7.84, 17.38], [7.803, 7.419, 24.7], [4.463, 1.366, 20.795], [6.055, 6.274, 24.271], [7.335, 7.839, 19.394], [4.304, 2.172, 24.699], [0.806, 8.866, 23.182], [0.39, 4.832, 17.533], [8.002, 2.569, 19.088], [2.556, 2.498, 22.884], [9.556, 7.751, 22.89], [7.806, 8.865, 23.18], [9.554, 10.278, 22.7], [6.181, 4.986, 20.539], [6.055, 7.751, 22.888], [2.555, 10.279, 22.697], [9.555, 6.273, 24.271], [9.554, 1.031, 24.28], [2.555, 6.274, 24.271], [9.552, 3.856, 18.853], [9.704, 5.08, 20.547], [0.806, 2.174, 24.696], [9.733, 0.033, 20.634], [6.055, 1.027, 24.278], [7.92, 1.121, 20.514], [1.053, 7.676, 19.628], [1.119, 7.811, 15.252], [7.502, 4.816, 15.883], [0.796, 3.8, 21.093], [0.579, 8.942, 21.085], [7.666, 2.214, 17.048], [9.555, 2.499, 22.886], [4.31, 10.23, 24.653], [2.935, 6.834, 19.828], [4.307, 4.978, 24.642], [4.259, 9.323, 21.077], [8.014, 6.245, 20.409], [0.877, 1.012, 20.775], [4.225, 7.711, 18.566], [9.556, 5.026, 22.684], [6.054, 2.499, 22.885], [7.804, 3.613, 23.167], [2.556, 7.752, 22.889], [6.504, 4.103, 18.706], [5.761, 4.559, 16.798], [2.556, 1.029, 24.279], [7.789, 9.098, 20.899], [0.806, 7.418, 24.7], [5.807, 7.603, 14.715], [5.744, 9.133, 18.995], [7.27, 8.896, 15.813], [6.269, 5.168, 11.264], [9.128, 5.281, 13.984], [8.974, 4.922, 15.476], [6.299, 1.499, 17.081], [5.255, 2.544, 16.61], [2.501, 10.328, 17.864], [1.011, 10.323, 17.186], [9.606, 6.181, 16.159], [4.792, 6.542, 14.316], [9.96, 9.164, 18.82], [5.014, 5.162, 14.894], [0.806, 6.294, 21.02], [9.82, 3.773, 16.013], [3.543, 9.745, 16.984], [6.307, 0.209, 16.242], [9.644, 1.015, 18.538], [6.166, 1.241, 18.615], [2.718, 1.125, 18.592], [2.174, 6.905, 15.889], [9.994, 10.275, 17.701], [9.989, 7.189, 14.194], [3.396, 7.088, 14.879], [1.027, 10.087, 12.395], [1.732, 5.454, 15.933]]}, "structure_after_r2SCAN": {"cell_angstrom": [10.5, 10.5, 30.0], "elements": "O Si Si O Si Si O O O O O O O O Si Si O Si O O Si O Si O O O O O O O O O Si Si Si Si O Si O O O O O O O O O Si Si Si O O Si O Si Si Si O O Si O Si O O O O O O O O Si O O O O Hf O Hf Hf O O Hf O O Hf O O O O O O O O O Hf O O O O Hf Hf O Hf Hf Hf O O Hf O Hf O O Hf Hf Hf O Hf O Hf Hf O Hf O O O O O O O O O O O O Hf O O Hf O O Hf Hf O O O O Zr O O P P O P O O P O O O O O O O O O P P Zr O O O", "tags": "001111010100100111101010100001111000001110011111100001000101111000001001212112212111211222221112121212211222212222211212111111122121111222211212111111111111111111111111111", "positions_angstrom": [[3.792, 8.636, 7.686], [7.759, 6.128, 5.953], [9.772, 1.032, 9.393], [5.128, 9.751, 12.168], [10.482, 8.708, 8.905], [1.345, 8.62, 11.665], [2.529, 9.743, 5.757], [4.035, 5.348, 9.895], [0.84, 8.974, 7.56], [9.645, 7.339, 9.008], [9.82, 1.981, 8.088], [0.315, 0.647, 6.068], [1.035, 8.719, 10.097], [5.934, 2.507, 5.662], [5.158, 8.145, 8.427], [5.826, 0.671, 11.841], [7.981, 3.382, 11.838], [3.206, 1.093, 9.116], [4.709, 1.799, 12.122], [5.305, 6.587, 8.045], [0.759, 1.081, 11.968], [7.894, 6.068, 7.564], [4.644, 5.23, 11.396], [7.062, 10.428, 5.617], [6.477, 3.121, 9.646], [6.581, 5.103, 5.505], [7.075, 1.338, 7.815], [5.059, 8.904, 5.38], [7.426, 7.683, 5.544], [5.009, 8.31, 10.012], [2.941, 8.376, 11.768], [6.147, 0.6, 10.256], [7.36, 4.154, 10.555], [0.003, 4.905, 6.092], [1.467, 10.311, 6.842], [2.9, 5.617, 5.886], [6.392, 8.9, 7.685], [5.436, 4.038, 5.97], [3.702, 4.085, 12.037], [8.438, 8.176, 13.934], [8.574, 1.456, 10.361], [0.161, 3.307, 5.939], [8.515, 2.015, 5.766], [4.551, 6.455, 12.515], [0.518, 7.405, 12.287], [0.598, 1.173, 10.337], [3.045, 2.416, 10.063], [8.437, 1.844, 11.929], [6.092, 1.658, 9.036], [7.073, 1.446, 6.196], [10.377, 5.223, 7.691], [4.625, 1.343, 8.394], [3.629, 8.592, 6.05], [8.55, 4.954, 9.763], [6.535, 8.962, 6.046], [9.963, 1.967, 6.468], [4.356, 5.309, 8.31], [2.028, 1.988, 12.418], [9.2, 5.596, 5.371], [3.35, 2.554, 11.663], [3.349, 10.361, 10.171], [4.105, 9.195, 11.026], [9.496, 9.988, 9.003], [1.372, 5.433, 5.418], [4.016, 4.548, 5.299], [2.956, 5.472, 7.511], [5.168, 4.098, 7.585], [2.117, 0.875, 7.915], [9.869, 1.613, 12.638], [3.246, 7.139, 5.478], [9.157, 5.873, 8.544], [7.232, 0.965, 12.604], [4.395, 7.047, 24.139], [2.432, 7.099, 17.011], [0.897, 9.861, 24.094], [6.015, -0.244, 19.975], [4.417, 3.907, 20.358], [0.897, 3.241, 22.604], [4.397, 8.493, 22.617], [2.482, 9.044, 18.538], [6.149, 4.656, 22.122], [2.51, 4.569, 19.969], [5.76, 6.537, 19.422], [4.95, 5.968, 17.062], [4.396, 3.24, 22.606], [10.353, 6.012, 18.206], [1.975, 4.155, 18.088], [6.149, 9.906, 22.132], [0.896, 4.607, 24.079], [7.894, 9.861, 24.093], [7.899, 4.608, 24.079], [2.647, 4.655, 22.123], [7.921, 3.412, 20.411], [9.123, 9.768, 16.03], [2.846, 0.0, 20.145], [7.894, 1.803, 24.135], [7.661, 7.54, 16.883], [7.894, 7.048, 24.138], [4.515, 0.996, 20.297], [6.146, 5.903, 23.709], [7.475, 7.509, 18.879], [4.394, 1.801, 24.137], [0.897, 8.495, 22.619], [0.402, 4.493, 17.002], [8.053, 2.25, 18.568], [2.647, 2.126, 22.322], [9.647, 7.38, 22.327], [7.896, 8.494, 22.618], [9.645, 9.907, 22.137], [6.266, 4.685, 20.009], [6.146, 7.38, 22.326], [2.646, 9.907, 22.135], [9.646, 5.902, 23.709], [9.645, 0.66, 23.718], [2.646, 5.903, 23.709], [9.608, 3.519, 18.308], [9.798, 4.737, 20.004], [0.896, 1.803, 24.134], [9.811, -0.307, 20.097], [6.146, 0.656, 23.716], [7.965, 0.773, 19.98], [1.157, 7.323, 19.051], [1.014, 7.676, 15.052], [7.491, 4.485, 15.289], [0.884, 3.454, 20.53], [0.689, 8.606, 20.509], [7.679, 1.958, 16.519], [9.645, 2.128, 22.323], [4.4, 9.859, 24.091], [3.032, 6.514, 19.416], [4.397, 4.607, 24.079], [4.335, 8.923, 20.434], [8.112, 5.897, 19.877], [0.939, 0.684, 20.254], [4.334, 7.465, 18.247], [9.647, 4.655, 22.122], [6.144, 2.128, 22.323], [7.895, 3.242, 22.604], [2.647, 7.381, 22.327], [6.602, 3.857, 18.171], [5.794, 4.336, 16.331], [2.646, 0.658, 23.717], [7.923, 8.752, 20.373], [0.896, 7.047, 24.138], [5.74, 7.494, 14.501], [5.919, 8.858, 18.423], [7.264, 8.7, 15.424], [6.245, 5.135, 11.203], [9.181, 5.103, 13.498], [8.975, 4.628, 14.95], [6.293, 1.288, 16.579], [5.248, 2.343, 16.134], [2.547, 10.084, 17.297], [1.036, 10.123, 16.667], [9.551, 5.849, 15.739], [4.717, 6.474, 14.073], [10.035, 8.874, 18.257], [4.933, 5.053, 14.53], [0.884, 5.949, 20.455], [9.844, 3.471, 15.419], [3.505, 9.534, 16.323], [6.259, 0.009, 15.747], [9.678, 0.735, 18.036], [6.182, 1.015, 18.114], [2.79, 0.853, 18.062], [2.107, 6.745, 15.566], [10.04, 10.016, 17.177], [9.946, 7.004, 13.885], [3.329, 7.025, 14.6], [0.968, 10.034, 12.384], [1.699, 5.29, 15.448]]}, "run_times": ["melt and quench of 2 cells with the learned potential PET-MAD, 64 runs (171 atoms): 2,041 to 5,690 s each on 4 vCPUs (AMD EPYC, Intel Xeon).", "r²SCAN relaxation, 128 runs (171 atoms): 149 to 889 s each on 16 vCPUs (AMD EPYC, Intel Xeon).", "HSE06 single point, 4 runs (171 atoms): 454 to 640 s each on 16 vCPUs (AMD EPYC, Intel Xeon)."]}